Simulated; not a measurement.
{"formula": "CaNiAs2", "space_group": "Cmcm", "property": "plasma frequency and Fermi velocity", "method": {"name": "r²SCAN", "program": "The DFT code and BoltzTraP2 26.3.1", "known_error": "In our tests on 28 metals, its plasma frequencies missed the measured ones by 13% in the median and were mostly too high, most of all in the magnets Fe and FeSn, at 1.7 and 2.6 times the measured."}, "notes": ["BoltzTraP2 interpolated the bands from 1632 irreducible k-points. The sums over the Fermi surface are at 300 K, without spin–orbit coupling. The plasma frequency is Drude's, unscreened. All electrons are taken to have one mean free path λ, which isn't calculated. Correlations that make electrons heavier are left out."], "structure": {"cell": {"a": 4.216, "b": 15.93, "c": 4.452}, "sites": [["Ca", "4c", 0, 0.1057, 0.25], ["Ni", "4c", 0, 0.3148, 0.25], ["As", "4c", 0, 0.4601, 0.25], ["As", "4c", 0, 0.7461, 0.25]], "relaxed_in": "r²SCAN", "starting_structure": "a calculated one from the Alexandria database"}, "values": {"plasma_frequency_eV": 4.48, "rms_fermi_velocity_1e5_m_per_s": 6.49, "resistivity_times_mean_free_path_1e-16_ohm_m2": 17.2, "lowest_plasma_frequency_eV": 2.62, "highest_plasma_frequency_eV": 5.77, "resistivity_times_mean_free_path_along_best_axis_1e-16_ohm_m2": 11.8, "resistivity_times_mean_free_path_along_worst_axis_1e-16_ohm_m2": 40.2}, "ground_state": {"method": "r²SCAN", "program": "dft", "energy_above_hull_meV_per_atom": 38, "magnetic_order": "none"}, "notes_on_the_results": {"notes": ["The plasma frequency is 5.77 eV along c, 4.48 along a and 2.62 along b, with a root mean square of 4.48. On their own k-mesh, these sums have 0.34 states per eV and atom at the Fermi level.", "The resistivity times λ is 11.8 × 10⁻¹⁶ Ω m² along c, 15.4 along a and 40.2 along b, with a harmonic mean of 17.2."]}, "run_times": {"this_property": ["r²SCAN single point with band energies (8 atoms, 320 k-points, bands at 112 k-points): 24 s on 4 vCPUs (AMD EPYC).", "r²SCAN single point with band energies, 6 runs (8 atoms, 320 k-points): from 12 s (bands at 285 k-points) to 25 s (bands at 1,632 k-points) on 16 vCPUs (AMD EPYC), summing to 93 s.", "BoltzTraP2, band interpolation and Boltzmann transport, 4 runs (8 atoms, 5 bands): from 5 s (112 irreducible k-points) to 15 s (1,632 irreducible k-points) on 4 vCPUs, summing to 33 s.", "Together these used 29 vCPU-minutes."]}}